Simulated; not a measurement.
{"formula": "InAsO4·H2O", "space_group": "P-1", "property": "dielectric response", "method": {"name": "r²SCAN perturbation theory, at 0 K", "program": "dft"}, "notes": ["Harmonic stretches of bonds to H lie several per cent above the real ones.", "Any group that turns in the real crystal, and would add to the static permittivity, is held here in one orientation.", "The indices and the reflectance, at normal incidence, hold well below the gap and above the vibrations, and the polarisability is by Clausius and Mossotti's relation. A single permittivity is a mean over directions, and the single index and the reflectance follow from the mean electronic permittivity. The principal indices are listed lowest first, and the birefringence is their spread.", "Tensors have x along a and y in the plane of a and b, and a Born tensor is that of the atom at its site's listed position, with a row for each direction of the field. An element's sites are numbered in the structure's order.", "The listed frequencies are harmonic, at Γ and transverse, with each degenerate set given once. Stability away from Γ wasn't calculated.", "The remaining notes are on the crystal's structure and ground state.", "The gap in r²SCAN is typically 20 to 30% too narrow, by our tests."], "values": {"static_permittivity": 7.91, "electronic_permittivity": 3.12, "ionic_permittivity": 4.78, "refractive_index": 1.77, "principal_refractive_indices": [1.753, 1.762, 1.786], "birefringence": 0.033, "reflectance_below_the_gap": 0.077, "electronic_polarisability_Å3_per_formula_unit": 9.79, "static_permittivity_tensor": [[7.03, -0.12, 0.04], [-0.12, 9.26, -0.76], [0.04, -0.76, 7.43]], "electronic_permittivity_tensor": [[3.11, 0.03, 0], [0.03, 3.17, -0.03], [0, -0.03, 3.08]], "born_charges_e": [{"site": "In", "mean": 3.53, "tensor": [[3.5, 0.25, 0.21], [0, 3.45, 0.03], [-0.35, 0.04, 3.65]]}, {"site": "H1", "mean": 0.68, "tensor": [[0.48, -0.48, 0.01], [-0.23, 1.15, 0.02], [0.02, -0.02, 0.39]]}, {"site": "H2", "mean": 0.64, "tensor": [[0.66, 0.43, -0.14], [0.43, 0.9, -0.18], [0, -0.05, 0.35]]}, {"site": "As", "mean": 3.5, "tensor": [[3.47, -0.15, -0.33], [0.13, 3.54, -0.17], [0.44, -0.24, 3.5]]}, {"site": "O1", "mean": -1.63, "tensor": [[-1.14, -0.04, -0.07], [-0.07, -1.12, -0.04], [-0.24, -0.14, -2.62]]}, {"site": "O2", "mean": -1.96, "tensor": [[-1.22, -0.33, 0.15], [-0.34, -2.52, 0.44], [0.16, 0.5, -2.15]]}, {"site": "O3", "mean": -1.75, "tensor": [[-2.01, 0.54, 0.17], [0.55, -2.03, -0.19], [0.08, -0.13, -1.22]]}, {"site": "O4", "mean": -1.24, "tensor": [[-1.31, 0.18, 0.04], [-0.04, -1.64, 0.14], [-0.03, 0.06, -0.79]]}, {"site": "O5", "mean": -1.76, "tensor": [[-2.44, -0.39, -0.05], [-0.43, -1.74, -0.03], [-0.09, -0.02, -1.12]]}], "infrared_active_frequencies_cm-1": [115, 130, 156, 194, 205, 222, 257, 305, 317, 357, 403, 420, 457, 480, 559, 622, 728, 808, 842, 872, 915, 1632, 3356, 3385], "permittivity_that_each_adds": [0.66, 0.52, 0.51, 0.4, 0.47, 0.14, 0.01, 0.04, 0.16, 0.35, 0.08, 0.26, 0.09, 0.25, 0.07, 0.14, 0.25, 0.17, 0.04, 0.01, 0.09, 0.02, 0.01, 0.03], "other_optical_frequencies_cm-1": [69, 74, 117, 132, 142, 174, 193, 213, 233, 297, 322, 335, 392, 414, 428, 443, 487, 581, 703, 778, 809, 839, 864, 904, 1628, 3356, 3385], "highest_polar_longitudinal_frequency_cm-1": 3435}, "structure": {"cell": {"a": 5.522, "b": 5.707, "c": 6.715, "alpha": 98.67, "beta": 94.57, "gamma": 107.32}, "sites": [["In", "2i", 0.1328, 0.2271, 0.219], ["H", "2i", 0.3927, 0.8622, 0.2608], ["H", "2i", 0.428, 0.8834, 0.7905], ["As", "2i", 0.2367, 0.3795, 0.7432], ["O", "2i", 0.0557, 0.262, 0.5194], ["O", "2i", 0.1453, 0.1522, 0.889], ["O", "2i", 0.1831, 0.6417, 0.8548], ["O", "2i", 0.4177, 0.0416, 0.2703], ["O", "2i", 0.4459, 0.5661, 0.2607]], "relaxed_in": "r²SCAN", "starting_structure": "a measured one from the Crystallography Open Database"}, "ground_state": {"method": "r²SCAN", "program": "dft", "energy_above_hull_meV_per_atom": 0, "magnetic_order": "none"}, "notes_on_the_results": {"notes": ["Of the 4.78 that the ions add to the mean permittivity, 0.66 comes from the vibration at 115 cm⁻¹ (kinetic energy 75% O and 19% In), 0.52 from that at 130 cm⁻¹ (79% O and 11% In) and 0.51 from that at 156 cm⁻¹ (69% O and 23% In). The polar vibrations' mean frequency, weighted by what each adds and taken over inverse squares, is 187 cm⁻¹.", "The lowest optical vibration's kinetic energy is 63% In, 19% As and 17% O, and the highest one's 92% H.", "The structure's symmetry forbids piezoelectricity."], "on_the_method": {"known_error": "In our tests against measurements, in r²SCAN, electronic permittivities of main-group and closed-shell compounds were typically 4% too high (65 crystals), and static ones under 20 were 4% off (85, mostly measured at room temperature), but no tested crystal was molecular or hydrogen-bonded."}}, "run_times": {"this_property": ["r²SCAN DFPT Γ-point phonons, permittivity and Born charges with their ground state (18 atoms, 48 k-points, further k-points of its own for the field's response): 37 s on 16 vCPUs (AMD EPYC)."]}}